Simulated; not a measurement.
{"material": "amorphous SiO₂/largely crystalline HfO₂ with an oxide layer of 75% Nb and 25% Ga", "family": "dipole layers between amorphous silica and largely crystalline hafnia", "design": {"dopant": "Ga", "codopant": "Nb", "share": 75}, "added_cations_1e14_per_cm2": {"Ga": 1.81, "Nb": 5.44}, "method": "Learned potentials made this structure. NEP89 quenched the two films, and PET-MAD relaxed them, and then, with every mass set to 25 u, melted the middle of the stack at 5000 K, held it at 3200 K for 4.5 ps, cooled it to 1400 K in 9 ps and then to 100 K, and relaxed it. r²SCAN at 500 eV (PAW, Γ point, dipole correction) then relaxed it for up to 12 steps, towards 0.12 eV/Å. Atoms tagged 0 stayed where the potentials put them, and those tagged 2 moved as one body. The undoped stacks' and crystalline oxides' values were calculated beforehand in the DFT code, with the same PAW files. A threshold shift is the vacuum step of a blank, which is the same stack with a layer of HfO₂, less this stack's.", "check_against_measurements": "This method missed its check: for six elements, differences between mean shifts were 0.32 V off, where 0.25 was allowed and predicting no change gives 0.44. That supports a large change's direction, and not its size. The other quantities are unchecked. No measured shift was compared for Ga. No measured shift was compared for Nb.", "limits": "There is no silicon channel, gate metal or fixed charge, and the layer was put at the interface by hand. The potentials have no explicit long-range electrostatics. PET-MAD's energies favour large dipoles more than r²SCAN's do, so it probably exaggerates differences between layers. The slab's free faces can set its gap. The melt's height is fixed by an assumed volume for each oxide, which the added thickness mostly repeats.", "note": "This is one small glass. Its step scatters from glass to glass by 0.6 to 1.2 V, depending on the layer, so only the mean of many is a prediction. A state's shares are as the DFT code divides it among the atoms, and another division would give other shares.", "zero_of_the_shifts": "The blank only adds HfO₂ to HfO₂, which should shift nothing, yet its vacuum step lies 0.26 ± 0.05 V from that of the stack with no layer, for an unknown cause. So the zero of these shifts is unsure by about that much, and those from the blank were mostly more negative than the measured ones. This layer's mean shift is negative from the blank and positive from the stack with no layer, so the calculation doesn't show which way it moves a threshold.", "threshold_shift_of_all_cells_V": {"mean": -0.053, "standard_error": 0.064, "cells": 125, "mean_from_the_stack_with_no_layer": 0.201}, "r2SCAN": {"vacuum_step_hafnia_less_silica_eV": -2.159, "slab_gap_eV": 3.549, "highest_filled_state_shares": {"O": 0.95, "Si": 0.0, "Hf": 0.02, "Ga": 0.0, "Nb": 0.02}, "lowest_empty_state_shares": {"O": 0.32, "Si": 0.0, "Hf": 0.1, "Ga": 0.01, "Nb": 0.58}, "threshold_shift_V": 0.479, "largest_force_left_eV_per_angstrom": 0.4, "dopants": {"Ga": {"effective_coordination_number": 4.29, "oxygen_bond_angstrom": 1.88, "share_of_its_oxygens_on_Si": 0.33, "share_of_its_oxygens_on_Hf": 0.78}, "Nb": {"effective_coordination_number": 4.44, "oxygen_bond_angstrom": 1.906, "share_of_its_oxygens_on_Si": 0.12, "share_of_its_oxygens_on_Hf": 0.67}}, "Si_O_Si_bridges": 44, "oxygens_on_one_Si": 8, "O_O_bonds": 0}, "structure_from_the_learned_potentials": {"cell_angstrom": [10.5, 10.5, 30.0], "elements": "O O Si O O Si O Si Si O O O Si O O O O O O O O O O Si O O O O O Si Si O Si Si O O O O Si O O O O Si Si O Si Si Si O O Si Si O Si O O O Si O O O Si O Si O O Si O O O Si O O Hf O O O Hf O Hf O O O O O O Hf O O Hf O O O O O Hf O Hf O Hf O Hf O Hf Hf O Hf Hf Hf O Hf O O Hf O O Hf O Hf O Hf O O O O O O O O Hf Hf O Hf O O O O Hf O Hf O O O O O O O Ga O Nb O O Nb Ga O Nb O O Nb O O O O O O O O Nb Nb", "tags": "10111001000001111011110001100110010111100010001010000010110100100001101012122121121112211211112112221122221222212121212211221221111211122221121211111111111111111111111111", "positions_angstrom": [[6.872, 6.999, 11.608], [4.267, 9.809, 9.031], [2.267, 1.516, 11.972], [8.518, 5.522, 20.408], [0.821, 2.276, 12.181], [1.011, 0.326, 6.984], [6.202, 9.382, 7.111], [8.924, 9.245, 12.84], [4.406, 6.244, 7.452], [1.91, 1.123, 5.882], [3.037, 5.492, 7.843], [6.726, 3.792, 5.423], [10.164, 8.204, 6.871], [1.227, 6.564, 10.056], [8.426, 10.473, 13.836], [2.161, 0.083, 12.752], [8.743, 3.122, 11.803], [7.624, 4.59, 7.841], [2.057, 9.15, 10.597], [5.897, 8.185, 13.691], [3.492, 2.342, 12.621], [2.645, 1.138, 10.415], [8.337, 10.475, 8.101], [10.288, 6.881, 9.412], [7.386, 8.302, 9.15], [1.998, 4.047, 9.633], [8.07, 9.325, 11.456], [5.408, 3.419, 7.705], [9.9, 5.67, 8.406], [1.574, 9.201, 12.159], [7.036, 7.091, 13.24], [10.489, 1.35, 7.689], [3.357, 1.663, 6.409], [1.605, 5.156, 10.75], [8.288, 2.269, 6.769], [0.254, 4.703, 11.499], [2.706, 5.486, 11.891], [3.76, 6.342, 14.185], [7.816, 7.929, 10.649], [9.252, 4.658, 5.919], [2.946, 2.609, 7.69], [0.332, 9.541, 6.258], [2.153, 7.911, 12.904], [2.288, 4.052, 8.018], [7.985, 3.82, 6.451], [8.599, 2.178, 9.405], [7.678, 2.584, 10.702], [4.647, 9.438, 7.49], [2.749, 10.232, 9.586], [0.233, 6.815, 6.236], [1.908, 10.267, 8.208], [6.268, 4.406, 8.694], [8.918, 1.454, 8.008], [4.84, 5.424, 6.087], [0.097, 5.03, 14.951], [10.433, 8.205, 8.485], [10.475, 9.265, 12.436], [6.634, 3.746, 10.128], [7.622, 9.087, 7.764], [9.198, 7.093, 10.558], [4.16, 0.255, 6.637], [5.475, 5.844, 8.661], [10.208, 3.464, 12.365], [4.175, 7.852, 7.243], [10.364, 5.351, 6.874], [8.543, 8.26, 6.712], [1.026, 4.237, 7.017], [2.482, 6.366, 13.248], [1.558, 9.319, 18.434], [4.233, 2.712, 5.493], [6.857, 1.432, 11.468], [5.255, 3.833, 6.108], [4.907, 1.498, 16.383], [6.741, 0.757, 24.517], [7.098, 2.263, 20.44], [6.744, 4.257, 24.527], [1.49, 0.755, 24.517], [1.642, 5.862, 19.29], [2.785, 9.498, 24.148], [7.747, 8.15, 20.168], [6.684, 6.299, 20.171], [9.511, 2.505, 22.758], [5.584, 0.864, 21.025], [0.618, 4.176, 16.23], [5.886, 2.271, 18.771], [9.182, 7.757, 24.569], [6.789, 6.004, 22.565], [6.696, 4.139, 15.251], [6.092, 4.193, 20.54], [6.786, 9.507, 22.56], [1.916, 9.732, 20.41], [0.147, 0.219, 20.682], [9.824, 7.235, 18.556], [5.45, 7.716, 21.005], [6.79, 2.514, 22.563], [7.248, 6.414, 18.144], [4.02, 5.741, 16.051], [1.538, 6.001, 22.565], [2.788, 2.501, 24.151], [6.742, 7.758, 24.518], [6.231, 9.559, 20.417], [5.534, 9.919, 18.576], [8.037, 9.504, 24.144], [4.258, 9.5, 22.758], [0.124, 0.755, 23.044], [8.038, 2.503, 24.148], [2.793, 0.949, 20.38], [8.038, 6.004, 24.15], [2.786, 5.999, 24.153], [0.123, 7.754, 23.044], [3.931, 7.751, 24.575], [1.774, 2.645, 20.411], [3.936, 4.249, 24.577], [8.266, 4.172, 16.633], [5.372, 7.751, 23.047], [0.039, 7.799, 20.892], [4.26, 6.002, 22.764], [9.129, 10.415, 16.062], [1.489, 7.751, 24.52], [0.127, 4.254, 23.048], [6.676, 9.811, 16.069], [9.515, 2.791, 17.587], [9.182, 0.752, 24.568], [9.509, 9.505, 22.752], [5.123, 7.45, 16.215], [3.93, 0.746, 24.571], [1.54, 2.511, 22.564], [9.978, 4.827, 18.394], [0.382, 4.275, 20.973], [0.995, 2.832, 18.608], [4.801, 4.025, 18.717], [5.377, 4.254, 23.051], [2.89, 8.022, 20.696], [3.14, 6.155, 20.576], [8.979, 9.629, 17.833], [4.262, 2.504, 22.764], [1.536, 9.502, 22.561], [9.186, 4.252, 24.571], [5.372, 0.752, 23.045], [8.662, 2.642, 19.362], [9.312, 9.325, 19.706], [1.493, 4.254, 24.526], [7.865, 1.471, 16.946], [9.51, 6.004, 22.761], [4.593, 3.949, 14.902], [3.359, 9.448, 15.775], [4.709, 5.975, 19.339], [1.251, 5.777, 14.125], [1.452, 4.527, 17.869], [0.279, 9.122, 15.745], [4.104, 2.096, 14.458], [10.299, 1.345, 16.452], [3.275, 3.91, 20.239], [10.252, 5.983, 20.168], [6.827, 0.999, 13.236], [6.811, 2.5, 14.274], [8.87, 6.043, 17.381], [5.188, 0.343, 13.968], [6.922, 5.727, 14.089], [6.153, 0.796, 17.436], [2.324, 6.951, 16.641], [3.218, 4.407, 17.46], [9.585, 6.196, 15.596], [7.891, 0.237, 20.176], [5.644, 4.718, 16.987], [2.576, 1.807, 15.146], [9.923, 3.967, 13.906], [8.475, 7.837, 13.545], [5.205, 9.015, 15.217], [1.836, 8.74, 16.655]]}, "structure_after_r2SCAN": {"cell_angstrom": [10.5, 10.5, 30.0], "elements": "O O Si O O Si O Si Si O O O Si O O O O O O O O O O Si O O O O O Si Si O Si Si O O O O Si O O O O Si Si O Si Si Si O O Si Si O Si O O O Si O O O Si O Si O O Si O O O Si O O Hf O O O Hf O Hf O O O O O O Hf O O Hf O O O O O Hf O Hf O Hf O Hf O Hf Hf O Hf Hf Hf O Hf O O Hf O O Hf O Hf O Hf O O O O O O O O Hf Hf O Hf O O O O Hf O Hf O O O O O O O Ga O Nb O O Nb Ga O Nb O O Nb O O O O O O O O Nb Nb", "tags": "10111001000001111011110001100110010111100010001010000010110100100001101012122121121112211211112112221122221222212121212211221221111211122221121211111111111111111111111111", "positions_angstrom": [[6.887, 7.018, 11.584], [4.267, 9.809, 9.031], [2.332, 1.535, 11.96], [9.032, 5.483, 20.171], [0.882, 2.294, 12.142], [1.011, 0.326, 6.984], [6.202, 9.382, 7.111], [9.09, 9.185, 12.745], [4.406, 6.244, 7.452], [1.91, 1.123, 5.882], [3.037, 5.492, 7.843], [6.726, 3.792, 5.423], [10.164, 8.204, 6.871], [1.25, 6.599, 10.014], [8.693, 10.473, 13.7], [2.197, 0.113, 12.76], [8.817, 3.2, 11.756], [7.624, 4.59, 7.841], [2.157, 9.146, 10.591], [6.004, 8.23, 13.642], [3.568, 2.345, 12.609], [2.682, 1.15, 10.403], [8.337, 10.475, 8.101], [10.288, 6.881, 9.412], [7.386, 8.302, 9.15], [2.011, 4.044, 9.624], [8.195, 9.313, 11.398], [5.408, 3.419, 7.705], [9.9, 5.67, 8.406], [1.74, 9.183, 12.156], [7.115, 7.113, 13.202], [10.489, 1.35, 7.689], [3.357, 1.663, 6.409], [1.692, 5.209, 10.697], [8.288, 2.269, 6.769], [0.371, 4.757, 11.498], [2.883, 5.574, 11.724], [4.034, 6.242, 14.032], [7.844, 7.918, 10.623], [9.252, 4.658, 5.919], [2.946, 2.609, 7.69], [0.332, 9.541, 6.258], [2.483, 7.981, 12.914], [2.288, 4.052, 8.018], [7.985, 3.82, 6.451], [8.599, 2.178, 9.405], [7.72, 2.631, 10.691], [4.647, 9.438, 7.49], [2.771, 10.248, 9.572], [0.233, 6.815, 6.236], [1.908, 10.267, 8.208], [6.268, 4.406, 8.694], [8.918, 1.454, 8.008], [4.84, 5.424, 6.087], [0.378, 5.064, 14.799], [10.433, 8.205, 8.485], [10.638, 9.08, 12.379], [6.649, 3.769, 10.136], [7.622, 9.087, 7.764], [9.199, 7.043, 10.56], [4.16, 0.255, 6.637], [5.475, 5.844, 8.661], [10.296, 3.502, 12.305], [4.175, 7.852, 7.243], [10.364, 5.351, 6.874], [8.543, 8.26, 6.712], [1.026, 4.237, 7.017], [2.747, 6.396, 13.121], [1.594, 9.353, 18.403], [4.233, 2.712, 5.493], [6.943, 1.451, 11.454], [5.255, 3.833, 6.108], [5.241, 1.496, 16.298], [7.444, 0.818, 24.282], [7.708, 2.33, 20.214], [7.447, 4.318, 24.291], [2.192, 0.816, 24.282], [2.127, 5.929, 19.076], [3.488, 9.558, 23.913], [8.422, 8.134, 19.926], [7.208, 6.32, 19.975], [10.214, 2.566, 22.522], [6.29, 0.902, 20.796], [0.984, 4.207, 16.037], [6.455, 2.36, 18.583], [9.885, 7.818, 24.334], [7.492, 6.064, 22.33], [7.064, 4.106, 15.157], [6.633, 4.212, 20.413], [7.488, 9.568, 22.324], [2.551, 9.794, 20.195], [1.017, 0.683, 20.665], [10.331, 7.239, 18.341], [6.116, 7.816, 20.782], [7.493, 2.574, 22.328], [7.689, 6.481, 17.953], [4.423, 5.762, 15.899], [2.24, 6.062, 22.33], [3.49, 2.562, 23.916], [7.444, 7.819, 24.283], [6.972, 9.604, 20.196], [6.104, 9.966, 18.425], [8.74, 9.564, 23.908], [4.96, 9.56, 22.522], [0.826, 0.816, 22.808], [8.741, 2.564, 23.912], [3.494, 0.94, 19.841], [8.741, 6.065, 23.915], [3.489, 6.06, 23.917], [0.826, 7.815, 22.809], [4.634, 7.812, 24.34], [2.214, 2.456, 20.139], [4.638, 4.31, 24.342], [8.69, 4.204, 16.502], [6.075, 7.812, 22.812], [0.66, 7.828, 20.669], [4.963, 6.062, 22.529], [9.484, 10.444, 15.814], [2.192, 7.812, 24.285], [0.829, 4.315, 22.812], [6.996, 9.887, 15.865], [10.027, 2.804, 17.331], [9.885, 0.812, 24.333], [10.212, 9.566, 22.516], [5.384, 7.537, 16.144], [4.633, 0.807, 24.335], [2.243, 2.572, 22.329], [10.485, 4.855, 18.216], [0.966, 4.328, 20.744], [1.487, 2.835, 18.342], [5.224, 4.026, 18.609], [6.08, 4.314, 22.816], [3.528, 8.07, 20.354], [3.573, 6.154, 20.401], [9.259, 9.501, 17.5], [4.965, 2.565, 22.528], [2.239, 9.563, 22.326], [9.888, 4.313, 24.336], [6.074, 0.812, 22.81], [9.258, 2.671, 19.133], [9.942, 9.253, 19.283], [2.196, 4.315, 24.29], [8.322, 1.5, 16.748], [10.213, 6.065, 22.526], [4.966, 3.929, 14.794], [3.586, 9.521, 15.821], [5.217, 5.958, 19.253], [1.482, 5.789, 13.92], [1.885, 4.572, 17.677], [0.618, 9.078, 15.533], [4.335, 2.133, 14.4], [10.744, 1.284, 16.246], [3.724, 3.886, 20.018], [10.762, 5.994, 19.988], [7.033, 0.966, 13.188], [7.17, 2.433, 14.245], [9.294, 6.033, 17.218], [5.37, 0.367, 13.889], [7.066, 5.75, 14.05], [6.592, 0.861, 17.27], [2.63, 6.966, 16.468], [3.649, 4.471, 17.304], [9.909, 6.264, 15.431], [8.636, 0.24, 19.903], [6.06, 4.743, 16.847], [2.858, 1.953, 15.214], [10.07, 4.0, 13.858], [8.569, 7.831, 13.487], [5.431, 9.123, 15.174], [2.073, 8.72, 16.579]]}, "run_times": ["melt and quench of 2 cells with the learned potential PET-MAD, 64 runs (170 atoms): 2,083 to 6,668 s each on 4 vCPUs (AMD EPYC, Intel Xeon).", "r²SCAN relaxation, 128 runs (170 atoms): 102 to 1,479 s each on 16 vCPUs (AMD EPYC, Intel Xeon).", "HSE06 single point, 4 runs (170 atoms): 487 to 857 s each on 16 vCPUs (AMD EPYC, Intel Xeon)."]}